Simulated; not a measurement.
{"material": "amorphous SiO₂/largely crystalline HfO₂ with an oxide layer of 75% Y and 25% Mo", "family": "dipole layers between amorphous silica and largely crystalline hafnia", "design": {"dopant": "Y", "codopant": "Mo", "share": 25}, "added_cations_1e14_per_cm2": {"Mo": 1.81, "Y": 5.44}, "method": "Learned potentials made this structure. NEP89 quenched the two films, and PET-MAD relaxed them, and then, with every mass set to 25 u, melted the middle of the stack at 5000 K, held it at 3200 K for 4.5 ps, cooled it to 1400 K in 9 ps and then to 100 K, and relaxed it. r²SCAN at 500 eV (PAW, Γ point, dipole correction) then relaxed it for up to 12 steps, towards 0.12 eV/Å. Atoms tagged 0 stayed where the potentials put them, and those tagged 2 moved as one body. The undoped stacks' and crystalline oxides' values were calculated beforehand in the DFT code, with the same PAW files. A threshold shift is the vacuum step of a blank, which is the same stack with a layer of HfO₂, less this stack's.", "check_against_measurements": "This method missed its check: for six elements, differences between mean shifts were 0.32 V off, where 0.25 was allowed and predicting no change gives 0.44. That supports a large change's direction, and not its size. The other quantities are unchecked. No measured shift was compared for Mo. Measured with Y alone, in other stacks: −0.14 V for 0.1 nm of its oxide, and −0.22 V for 0.7 nm (Zheng et al., IEEE Transactions on Electron Devices, 2022).", "limits": "There is no silicon channel, gate metal or fixed charge, and the layer was put at the interface by hand. The potentials have no explicit long-range electrostatics. PET-MAD's energies favour large dipoles more than r²SCAN's do, so it probably exaggerates differences between layers. The slab's free faces can set its gap. The melt's height is fixed by an assumed volume for each oxide, which the added thickness mostly repeats.", "note": "This is one small glass. Its step scatters from glass to glass by 0.6 to 1.2 V, depending on the layer, so only the mean of many is a prediction. A state's shares are as the DFT code divides it among the atoms, and another division would give other shares.", "zero_of_the_shifts": "The blank only adds HfO₂ to HfO₂, which should shift nothing, yet its vacuum step lies 0.26 ± 0.05 V from that of the stack with no layer, for an unknown cause. So the zero of these shifts is unsure by about that much, and those from the blank were mostly more negative than the measured ones.", "threshold_shift_of_all_cells_V": {"mean": -0.419, "standard_error": 0.08, "cells": 128, "mean_from_the_stack_with_no_layer": -0.154}, "r2SCAN": {"vacuum_step_hafnia_less_silica_eV": -0.412, "slab_gap_eV": 2.275, "highest_filled_state_shares": {"O": 0.95, "Si": 0.01, "Hf": 0.04, "Y": 0.01, "Mo": 0.0}, "lowest_empty_state_shares": {"O": 0.38, "Si": 0.0, "Hf": 0.01, "Y": 0.02, "Mo": 0.59}, "threshold_shift_V": -0.385, "largest_force_left_eV_per_angstrom": 0.094, "dopants": {"Mo": {"effective_coordination_number": 4.43, "oxygen_bond_angstrom": 1.823, "share_of_its_oxygens_on_Si": 0.22, "share_of_its_oxygens_on_Hf": 0.22}, "Y": {"effective_coordination_number": 5.34, "oxygen_bond_angstrom": 2.263, "share_of_its_oxygens_on_Si": 0.39, "share_of_its_oxygens_on_Hf": 0.46}}, "Si_O_Si_bridges": 41, "oxygens_on_one_Si": 14, "O_O_bonds": 0}, "structure_from_the_learned_potentials": {"cell_angstrom": [10.5, 10.5, 30.0], "elements": "O Si O O Si O O O Si O O O Si Si O O Si O O Si Si Si O O O O O O O Si Si O O Si O Si Si O Si O O O O O O O Si O O Si O Si O Si O Si O O O Si O O O Si O O Si Si O O O O O O Hf O O Hf O Hf O Hf O O Hf O O O O O O Hf O O Hf Hf O O Hf O Hf O O O O O O Hf Hf Hf O Hf O Hf Hf O Hf O O O O Hf O O O Hf Hf O O Hf O O O Hf O O Hf O O O Hf O O O O O Y O O Y O O O Mo Y Y O Mo O Y O O O O O O Y", "tags": "11101001111001111000000001101101110011010000100011111010011010010000101122212222121121212211212111112211211111222112112211221221122212111222122111111111111111111111111", "positions_angstrom": [[10.011, 0.432, 16.964], [8.515, 0.851, 16.29], [5.956, 6.164, 9.35], [5.727, 4.44, 7.524], [3.091, 9.075, 10.341], [9.86, 3.636, 6.124], [4.069, 10.345, 7.862], [8.869, 6.176, 12.013], [9.805, 9.782, 12.087], [6.946, 3.941, 9.936], [4.38, 1.894, 11.976], [3.89, 1.062, 5.52], [5.192, 7.603, 6.308], [7.117, 9.22, 12.024], [0.606, 5.718, 10.563], [3.146, 5.891, 9.501], [1.615, 6.511, 9.517], [2.062, 2.992, 5.873], [9.553, 6.292, 6.282], [6.739, 4.906, 8.681], [4.602, 10.347, 6.317], [10.162, 10.208, 6.75], [0.714, 2.523, 8.06], [4.682, 3.587, 5.436], [3.867, 2.398, 7.779], [2.88, 0.095, 16.618], [1.608, 2.316, 14.123], [0.279, 1.008, 5.952], [8.814, 2.134, 9.358], [8.618, 8.771, 9.569], [3.622, 2.554, 6.159], [1.836, 8.131, 9.825], [7.54, 8.341, 10.715], [8.732, 7.295, 13.188], [6.201, 0.14, 6.485], [4.479, 6.776, 9.152], [1.832, 4.306, 17.251], [0.713, 1.642, 10.432], [4.22, 1.172, 8.804], [3.186, 0.244, 9.944], [7.399, 4.626, 5.548], [4.439, 8.884, 5.61], [8.222, 4.952, 7.995], [5.248, 6.187, 5.513], [5.531, 1.399, 9.679], [1.017, 6.368, 7.989], [5.783, 4.693, 5.931], [9.318, 7.638, 8.618], [9.137, 6.764, 14.651], [10.073, 5.125, 11.712], [2.851, 9.379, 11.927], [5.697, 1.291, 11.345], [0.269, 0.395, 12.686], [8.778, 4.847, 6.448], [7.654, 9.94, 16.041], [7.301, 9.563, 6.987], [8.658, 9.953, 6.209], [0.297, 4.708, 13.091], [2.083, 5.135, 15.914], [10.303, 7.266, 7.373], [7.165, 2.031, 11.565], [10.142, 0.188, 8.304], [4.367, 7.405, 7.678], [8.039, 2.932, 10.524], [7.586, 9.566, 8.59], [0.325, 8.695, 6.719], [10.347, 1.604, 9.071], [0.586, 2.57, 6.444], [9.229, 3.695, 11.401], [6.732, 8.081, 6.585], [9.796, 9.468, 10.479], [4.392, 8.14, 10.097], [8.759, 9.431, 22.55], [5.26, 6.708, 22.749], [1.761, 8.183, 24.135], [6.996, 5.36, 20.917], [3.502, 1.787, 24.559], [0.007, 0.346, 23.029], [5.253, 4.179, 22.552], [0.007, 5.595, 23.036], [1.368, 2.267, 19.474], [5.262, 8.182, 24.139], [3.478, 5.391, 20.864], [1.581, 9.996, 18.792], [7.008, 0.344, 23.036], [3.549, 8.009, 20.629], [7.006, 1.784, 24.564], [2.083, 2.691, 16.875], [0.01, 9.478, 24.502], [1.758, 6.708, 22.747], [8.559, 5.288, 18.889], [8.617, 4.054, 20.46], [1.757, 1.459, 22.743], [0.267, 7.395, 16.942], [8.754, 2.931, 24.14], [1.715, 8.925, 20.538], [3.519, 0.015, 20.836], [8.826, 7.771, 18.725], [7.014, 1.391, 19.183], [5.309, 7.903, 18.911], [1.754, 2.93, 24.136], [7.013, 9.478, 24.512], [3.535, 7.769, 17.208], [5.277, 2.5, 18.881], [3.51, 7.038, 24.559], [6.865, 7.291, 17.041], [3.551, 2.827, 20.737], [5.254, 3.919, 20.367], [10.368, 0.945, 18.959], [3.722, 6.615, 19.101], [0.006, 1.783, 24.56], [3.508, 5.595, 23.034], [8.759, 6.709, 22.748], [1.838, 8.692, 17.206], [1.953, 3.952, 20.404], [8.757, 1.461, 22.746], [10.357, 6.416, 18.94], [7.038, 8.021, 20.631], [3.512, 9.48, 24.51], [0.011, 7.036, 24.563], [9.109, 2.385, 19.496], [8.762, 9.063, 20.486], [5.265, 9.429, 22.554], [5.258, 1.457, 22.75], [5.415, 10.416, 18.696], [8.761, 8.182, 24.136], [7.007, 5.594, 23.037], [0.07, 5.056, 20.723], [8.58, 10.374, 19.041], [3.507, 0.345, 23.033], [6.998, 4.226, 24.513], [1.764, 9.43, 22.549], [10.456, 7.858, 20.64], [5.254, 2.932, 24.138], [6.902, 0.102, 20.93], [0.031, 10.484, 20.849], [5.277, 9.275, 20.45], [8.748, 4.181, 22.555], [7.012, 7.034, 24.564], [1.754, 4.179, 22.553], [6.993, 6.644, 19.081], [10.5, 4.226, 24.509], [3.503, 4.23, 24.51], [6.969, 2.851, 20.666], [0.425, 4.71, 17.932], [7.606, 1.709, 17.304], [8.721, 8.114, 16.456], [5.374, 5.37, 18.92], [1.711, 8.507, 15.11], [3.448, 1.326, 19.054], [5.839, 10.189, 11.804], [8.293, 10.278, 12.407], [2.815, 4.651, 18.542], [2.699, 1.551, 15.435], [2.323, 1.153, 11.951], [10.012, 2.385, 13.416], [2.772, 0.128, 14.009], [3.015, 8.728, 13.817], [1.749, 7.348, 18.988], [0.942, 6.323, 14.663], [4.553, 8.601, 14.595], [4.253, 2.119, 15.222], [7.266, 8.051, 13.184], [8.865, 1.692, 14.948], [2.575, 7.109, 13.215], [9.973, 8.353, 12.873], [5.472, 8.935, 16.897]]}, "structure_after_r2SCAN": {"cell_angstrom": [10.5, 10.5, 30.0], "elements": "O Si O O Si O O O Si O O O Si Si O O Si O O Si Si Si O O O O O O O Si Si O O Si O Si Si O Si O O O O O O O Si O O Si O Si O Si O Si O O O Si O O O Si O O Si Si O O O O O O Hf O O Hf O Hf O Hf O O Hf O O O O O O Hf O O Hf Hf O O Hf O Hf O O O O O O Hf Hf Hf O Hf O Hf Hf O Hf O O O O Hf O O O Hf Hf O O Hf O O O Hf O O Hf O O O Hf O O O O O Y O O Y O O O Mo Y Y O Mo O Y O O O O O O Y", "tags": "11101001111001111000000001101101110011010000100011111010011010010000101122212222121121212211212111112211211111222112112211221221122212111222122111111111111111111111111", "positions_angstrom": [[9.881, 0.387, 16.817], [8.391, 0.821, 16.143], [5.958, 6.166, 9.345], [5.727, 4.44, 7.524], [3.082, 9.098, 10.291], [9.86, 3.636, 6.124], [4.069, 10.345, 7.862], [8.812, 6.148, 11.915], [9.804, 9.728, 12.088], [6.924, 3.919, 9.916], [4.403, 1.899, 11.941], [3.89, 1.062, 5.52], [5.192, 7.603, 6.308], [7.099, 9.207, 12.002], [0.603, 5.734, 10.543], [3.148, 5.892, 9.501], [1.62, 6.52, 9.51], [2.062, 2.992, 5.873], [9.553, 6.292, 6.282], [6.739, 4.906, 8.681], [4.602, 10.347, 6.317], [10.162, 10.208, 6.75], [0.714, 2.523, 8.06], [4.682, 3.587, 5.436], [3.867, 2.398, 7.779], [2.814, 0.117, 16.548], [1.603, 2.296, 13.978], [0.279, 1.008, 5.952], [8.799, 2.131, 9.29], [8.615, 8.765, 9.566], [3.622, 2.554, 6.159], [1.835, 8.145, 9.773], [7.524, 8.332, 10.691], [8.657, 7.231, 13.122], [6.201, 0.14, 6.485], [4.479, 6.776, 9.152], [1.671, 4.307, 17.05], [0.66, 1.65, 10.455], [4.22, 1.172, 8.804], [3.171, 0.276, 9.911], [7.399, 4.626, 5.548], [4.439, 8.884, 5.61], [8.222, 4.952, 7.995], [5.248, 6.187, 5.513], [5.546, 1.385, 9.65], [1.017, 6.368, 7.989], [5.783, 4.693, 5.931], [9.318, 7.638, 8.618], [9.028, 6.683, 14.577], [10.046, 5.119, 11.661], [2.821, 9.395, 11.865], [5.713, 1.282, 11.319], [0.289, 0.314, 12.685], [8.778, 4.847, 6.448], [7.528, 9.925, 15.868], [7.301, 9.563, 6.987], [8.658, 9.953, 6.209], [0.238, 4.715, 13.051], [2.086, 5.151, 15.758], [10.303, 7.266, 7.373], [7.195, 1.996, 11.519], [10.142, 0.188, 8.304], [4.367, 7.405, 7.678], [8.037, 2.914, 10.475], [7.586, 9.566, 8.59], [0.325, 8.695, 6.719], [10.347, 1.604, 9.071], [0.586, 2.57, 6.444], [9.23, 3.694, 11.312], [6.732, 8.081, 6.585], [9.795, 9.445, 10.474], [4.385, 8.155, 10.077], [8.607, 9.34, 22.394], [5.108, 6.617, 22.593], [1.608, 8.092, 23.979], [6.83, 5.277, 20.752], [3.349, 1.696, 24.403], [-0.146, 0.255, 22.873], [5.101, 4.088, 22.396], [-0.146, 5.504, 22.88], [1.218, 2.22, 19.284], [5.11, 8.091, 23.983], [3.329, 5.306, 20.707], [1.436, 9.962, 18.659], [6.855, 0.253, 22.88], [3.383, 7.928, 20.485], [6.853, 1.693, 24.408], [1.914, 2.698, 16.681], [-0.142, 9.387, 24.346], [1.605, 6.617, 22.591], [8.401, 5.208, 18.735], [8.462, 3.978, 20.304], [1.604, 1.368, 22.587], [0.148, 7.413, 16.739], [8.602, 2.84, 23.984], [1.548, 8.846, 20.393], [3.376, -0.069, 20.682], [8.694, 7.687, 18.558], [6.862, 1.321, 19.026], [5.148, 7.829, 18.77], [1.602, 2.839, 23.98], [6.861, 9.387, 24.356], [3.379, 7.754, 17.078], [5.128, 2.441, 18.722], [3.357, 6.947, 24.403], [6.722, 7.267, 16.899], [3.412, 2.74, 20.581], [5.108, 3.846, 20.21], [10.223, 0.886, 18.816], [3.548, 6.558, 18.957], [-0.146, 1.692, 24.404], [3.355, 5.504, 22.878], [8.606, 6.618, 22.592], [1.697, 8.687, 17.078], [1.817, 3.86, 20.28], [8.604, 1.37, 22.59], [10.202, 6.331, 18.754], [6.895, 7.936, 20.464], [3.36, 9.389, 24.354], [-0.141, 6.945, 24.407], [8.965, 2.312, 19.36], [8.611, 8.983, 20.328], [5.113, 9.338, 22.398], [5.105, 1.366, 22.594], [5.277, 10.351, 18.551], [8.608, 8.091, 23.98], [6.854, 5.503, 22.881], [-0.067, 4.96, 20.508], [8.435, 10.289, 18.87], [3.354, 0.254, 22.877], [6.845, 4.135, 24.357], [1.611, 9.338, 22.393], [10.299, 7.773, 20.5], [5.102, 2.841, 23.982], [6.759, 0.014, 20.769], [-0.125, 10.407, 20.693], [5.127, 9.198, 20.302], [8.596, 4.09, 22.399], [6.859, 6.943, 24.408], [1.602, 4.088, 22.397], [6.829, 6.564, 18.914], [10.347, 4.135, 24.353], [3.35, 4.138, 24.354], [6.821, 2.772, 20.505], [0.204, 4.736, 17.556], [7.482, 1.675, 17.16], [8.571, 8.1, 16.321], [5.194, 5.301, 18.757], [1.631, 8.576, 14.983], [3.305, 1.247, 18.912], [5.836, 10.184, 11.771], [8.293, 10.236, 12.398], [2.556, 4.634, 18.412], [2.678, 1.555, 15.347], [2.333, 1.171, 11.962], [9.99, 2.346, 13.339], [2.853, 0.139, 13.95], [2.962, 8.704, 13.727], [1.578, 7.313, 18.822], [0.849, 6.35, 14.607], [4.488, 8.517, 14.512], [4.217, 2.178, 15.204], [7.208, 8.014, 13.132], [8.776, 1.672, 14.813], [2.485, 7.108, 13.115], [9.925, 8.278, 12.845], [5.32, 8.89, 16.771]]}, "run_times": ["melt and quench of 2 cells with the learned potential PET-MAD, 64 runs (167 atoms): 3,238 to 5,527 s each on 4 vCPUs (AMD EPYC, Intel Xeon).", "r²SCAN relaxation, 128 runs (167 atoms): 131 to 953 s each on 16 vCPUs (AMD EPYC, Intel Xeon).", "HSE06 single point, 4 runs (167 atoms): 482 to 805 s each on 16 vCPUs (AMD EPYC, Intel Xeon)."]}